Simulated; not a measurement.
{"formula": "Tl3Pa2PuTe6", "space_group": "C2/m", "property": "relaxed structure and formation energy", "method": {"name": "r²SCAN+rVV10", "program": "dft", "known_error": "On compounds of Pa to Cm in our tests, with or without rVV10, it missed over 50 measured formation enthalpies by 0.07 to 0.08 eV per atom and 147 volumes by 2.2% on average."}, "notes": ["A learned potential took the relaxation's first steps, and DFT finished it. No distortion of lower symmetry was looked for, except any that an order of spins or orbitals brings, so the crystal may be unstable against one.", "The values with spin–orbit coupling rest on a further run, with no atom moved and the spins started along c. All the others leave it out. With Pa to Cm we haven't tested the coupling's effect on the formation energy against measurement, and it can differ much between functionals and between programs.", "The hull is built from a list of measured and predicted phases of these elements, in the same method. Most of those were relaxed by a learned potential and then loosely by DFT, which in a few left the potential's cell as it was.", "In our tests the cohesive energies of Th to Cm missed by up to 1 eV per atom.", "Without spin–orbit coupling, which lowers free atoms of Tl, Pb, Bi and Po, the cohesive energy is too high.", "The density takes Pu's mass number as 244.", "A label such as Tl1 counts that element's sites, in the structure's order.", "Our list of phases has no other structure of this formula, so none was compared.", "Few compounds of Pa have been made, so a missing competing phase is likelier than usual.", "A partly filled 5f shell has several states in r²SCAN, and a calculation can end in one that is up to 0.1 eV per atom above the lowest, with another gap and another ranking of the magnetic orders. In our tests, r²SCAN's volumes for metals with moments on uranium, plutonium or americium ran from 6% too small to 15% too large.", "The moments on protactinium and plutonium are the spins alone, without the orbital moment, which opposes the spin and is usually as large or larger. The real moments on protactinium and plutonium, and their order, may be quite different, and in many such metals they vanish. With five 5f electrons plutonium's real moment is about 1 μB at most, and with six it is zero, so a larger spin here doesn't mean a larger real moment.", "Protactinium and plutonium have no stable isotopes, so this crystal is radioactive.", "Its gap is called direct or indirect in the zone of the magnetic cell, which is twice as large as the crystal's primitive cell and folds its bands.", "r²SCAN+rVV10 can choose the wrong magnetic order, or give one to a crystal that really has none."], "caution": "Some of these results are doubtful; see the notes after them.", "structure": {"cell": {"a": 7.578, "b": 13.142, "c": 8.7, "beta": 106.91}, "sites": [["Tl", "2a", 0, 0, 0], ["Tl", "4g", 0, 0.3357, 0], ["Pa", "4h", 0, 0.1677, 0.5], ["Pu", "2d", 0, 0.5, 0.5], ["Te", "4i", 0.2333, 0, 0.7203], ["Te", "8j", 0.2446, 0.3305, 0.7236]], "relaxed_in": "r²SCAN+rVV10", "before_relaxation": {"source": "a calculated one from the Alexandria database", "space_group": "C2/m", "cell": {"a": 7.601, "b": 13.167, "c": 8.789, "beta": 106.75}, "sites": [["Tl", "2a", 0, 0, 0], ["Tl", "4g", 0, 0.3363, 0], ["Pa", "4h", 0, 0.1677, 0.5], ["Pu", "2d", 0, 0.5, 0.5], ["Te", "4i", 0.2318, 0, 0.716], ["Te", "8j", 0.2431, 0.3305, 0.7192]]}}, "values": {"formation_energy_eV_per_atom": -0.855, "energy_above_hull_meV_per_atom": 27, "cohesive_energy_eV_per_atom": 4.15, "band_gap_eV": 0.06, "gap_is_direct": false, "least_direct_gap_eV": 0.1, "density_g_per_cm3": 8.35, "volume_Å3_per_atom": 34.54, "magnetic_order": "antiferromagnetic", "kind_of_order_is_decided_in_this_method": false, "net_moment_μB_per_formula_unit": 0.0, "formation_energy_with_spin_orbit_eV_per_atom": -0.806, "band_gap_with_spin_orbit_eV": 0.0, "dimensions_of_bonding": 3, "is_polar": false, "nearest_neighbours_Å": {"Pa–Te": 3.11, "Pu–Te": 3.16, "Tl–Te": 3.4}, "neighbours": {"Tl1": "6 Te (2 at 3.40 and 4 at 3.43 Å) [TlTe₆ octahedron, angles 79 to 101°]", "Tl2": "6 Te (2 at 3.40 and 4 at 3.44 Å) [TlTe₆ octahedron, angles 79 to 102°]", "Pa": "6 Te (4 at 3.11 and 2 at 3.12 Å) [PaTe₆ octahedron]", "Pu": "6 Te (2 at 3.16 and 4 at 3.18 Å) [PuTe₆ octahedron]", "Te1": "2 Pa at 3.11 Å, 1 Pu at 3.16 Å and 3 Tl (1 at 3.40 and 2 at 3.44 Å)", "Te2": "2 Pa at 3.11 and 3.12 Å, 1 Pu at 3.18 Å and 3 Tl (1 at 3.40, 1 at 3.43 and 1 at 3.44 Å)"}, "lowest_mixture_of_other_formulas": [{"formula": "Tl2Pa2Te5", "space_group": "Cmce", "share_of_atoms": 0.591, "formation_energy_eV_per_atom": -0.834, "structure_is_from": "OQMD"}, {"formula": "Pu3Te4", "space_group": "I-43d", "share_of_atoms": 0.194, "formation_energy_eV_per_atom": -1.486, "structure_is_by_analogy": true}, {"formula": "Tl", "share_of_atoms": 0.119}, {"formula": "Pa7Te12", "space_group": "P-6", "share_of_atoms": 0.096, "formation_energy_eV_per_atom": -1.039, "structure_is_by_analogy": true}], "energy_above_that_mixture_meV_per_atom": 27}, "notes_on_the_results": {"notes": ["Through its 6 Te, each Tl shares edges with 6 Tl, 4 Pa and 2 Pu, and corners with 4 Pa and 2 Pu. Through its 6 Te, Pa shares edges with 6 Tl, 3 Pa and 3 Pu, and corners with 6 Tl. Through its 6 Te, Pu shares edges with 6 Tl and 6 Pa, and corners with 6 Tl.", "The formation energy is relative to hcp Tl, tetragonal Pa, distorted δ-Pu (not its usual form, antiferromagnetic in r²SCAN+rVV10, unlike the real metal) and trigonal Te.", "The magnetic order is undecided, since the lowest states are too close to rank with confidence.", "With spin–orbit coupling any gap is at most 0.04 eV.", "In r²SCAN+rVV10, a gap as narrow as this crystal's is often half the real one, or less."]}, "run_times": {"relaxation_and_ground_state": ["The learned potential PET-OMat, first guess at the structure, which DFT may not use (12 atoms): 9 s on 4 vCPUs (Intel Xeon).", "r²SCAN+rVV10 single point (12 atoms, 3×3×3 k-mesh, spin-polarised): 4.7 min on 4 vCPUs (Intel Xeon).", "r²SCAN+rVV10 single point, 14 runs (spin-polarised, light settings): from 97 s (12 atoms, 100 k-points) to 57 min (24 atoms, 48 k-points) on 16 vCPUs (Intel Xeon), summing to 2.3 h.", "r²SCAN+rVV10 single point, 5 runs (spin-polarised): from 9.6 min (48 atoms, 25 k-points, light settings) to 51 min (48 atoms, 60 k-points) on 32 vCPUs (Intel Xeon), summing to 2.8 h.", "r²SCAN+rVV10 relaxation, 3 runs (spin-polarised): from 7.4 min (12 atoms, 100 k-points, 6 steps) to 65 min (48 atoms, 60 k-points, 2 steps) on 16 vCPUs (Intel Xeon), summing to 80 min.", "r²SCAN+rVV10 relaxation, 5 runs (spin-polarised): from 17 min (12 atoms, 245 k-points, 2 steps) to 1.9 h (48 atoms, 30 k-points, 4 steps) on 32 vCPUs (Intel Xeon), summing to 5.0 h.", "r²SCAN+rVV10 single point, with its SCF unconverged, 3 runs (spin-polarised, light settings): from 9.2 min to 17 min (both of those: 24 atoms, 48 k-points) on 16 vCPUs (Intel Xeon), summing to 39 min.", "r²SCAN+rVV10 relaxation, with its SCF unconverged, 3 runs (spin-polarised): from 9.3 min (24 atoms, 120 k-points) to 26 min (48 atoms, 30 k-points) on 16 vCPUs (Intel Xeon), summing to 46 min.", "r²SCAN+rVV10 single point with band energies, with its SCF unconverged, 3 runs (24 atoms, 147 k-points, spin-polarised): from 4.6 min (bands at 121 k-points) to 9.2 min (bands at 46 k-points) on 16 vCPUs, summing to 18 min.", "r²SCAN+rVV10 single point with band energies, 4 runs (24 atoms, spin-polarised): from 3.0 min (147 k-points, bands at 46 k-points) to 6.6 min (147 k-points, bands at 121 k-points) on 16 vCPUs (AMD EPYC), summing to 18 min.", "r²SCAN+rVV10+SOC single point with band energies (24 atoms, 40 k-points, bands at 14 k-points): 34 min on 16 vCPUs (AMD EPYC).", "Together these used 350 vCPU-hours."]}}